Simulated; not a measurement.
{"material": "Ni(111) on TiSi(210) (FeB structure)", "family": "metal films on ceramics with which they would react", "design": {"metal": "Ni(111)", "substrate": "TiSi(210)"}, "interface": "Ni(111) on TiSi(210) (FeB structure)", "metal_structure": "fcc", "model": "A clean film on a clean face, at 0 K. It is strained to a common cell with at least six of its atoms to a layer, and never to a smaller one or a multiple of that, even where the two lattices match, so it usually meets the face at many different sites. The work of adhesion is the work to part them, or twice the metal's surface energy if that is less. The contact angle follows from it by the Young–Dupré equation.", "method": "r²SCAN+rVV10 with PAW at 450 eV, in the DFT code. The learned potential PET-MAD searched for the face's reconstruction and the film's placing, and DFT relaxed the lowest that it found, with the ceramic's lower half held and the film's outer layers rigid. There is no dipole correction. Each material's crystal and surface energy, and an insulator's band edges, were calculated once beforehand, and aren't among this design's timed runs.", "check_against_measurements": {"summary": "This method failed its check. On 45 pairs that would react, changes in the work of adhesion were 1.3 J/m² from those of liquid drops, mostly read at second hand, where 0.45 was allowed and predicting none gives 0.94. Under half of the large changes had the right sign. The drops' works were divided by 0.78, for temperature. A real drop lies on the products of its reaction, while this film lies on the unreacted crystal. The angle was not scored, and the height and any barrier are unchecked.", "properties": {}}, "warnings": ["The pair was screened for reactions by a potential with no spin, which can miss this metal's."], "work_of_adhesion_J_per_m2": 3.93, "work_to_part_J_per_m2": 3.93, "work_to_part_before_sides_relax_J_per_m2": 4.24, "work_to_part_by_PET_MAD_J_per_m2": 3.97, "given_back_as_sides_relax_J_per_m2": {"film": 0.19, "ceramic": 0.12}, "contact_angle_degrees": 54, "metal_surface_energy_J_per_m2": 2.47, "ceramic_surface_energy_mean_of_both_faces_J_per_m2": 1.82, "first_layer_above_highest_ceramic_atom_angstrom": 1.64, "first_layer_to_nearest_ceramic_atom": {"Ni–Si": {"least_angstrom": 2.15, "mean_angstrom": 2.37, "film_atoms": 18, "film_atoms_near_the_least": 15, "near_means_within_angstrom": 0.35}, "Ni–Ti": {"least_angstrom": 2.31, "mean_angstrom": 2.62, "film_atoms": 18, "film_atoms_near_the_least": 12, "near_means_within_angstrom": 0.35}}, "in_the_top_angstrom_of_a_cell_of_the_bare_face": "4 Si and 4 Ti", "area_angstrom2": 97.0, "film_principal_strains": [0.0508, -0.0145], "angle_as_laid_between_film_shortest_in_plane_bond_and_face_shortest_repeat_degrees": 0.0, "k_mesh": [5, 2, 1], "crystals": ["TiSi is indexed in Pnma, with a = 6.490 Å, b = 3.627 Å, c = 4.982 Å, as DFT relaxed it. It started from the Materials Project's entry mp-7092, which PET-MAD relaxed first."], "structure_relaxed_by_PET_MAD": {"cell_angstrom": [[0.0, 4.982, 0.0], [-19.469, 0.0, 0.0], [0.0, 0.0, 26.843]], "elements": ["Si", "Si", "Si", "Si", "Ti", "Ti", "Ti", "Ti", "Ti", "Ti", "Ti", "Ti", "Si", "Si", "Si", "Si", "Si", "Si", "Si", "Si", "Ti", "Ti", "Ti", "Ti", "Ti", "Ti", "Ti", "Ti", "Si", "Si", "Si", "Si", "Si", "Si", "Si", "Si", "Ti", "Ti", "Ti", "Ti", "Ti", "Ti", "Ti", "Ti", "Si", "Si", "Si", "Si", "Si", "Si", "Si", "Si", "Ti", "Ti", "Ti", "Ti", "Ti", "Ti", "Ti", "Ti", "Si", "Si", "Si", "Si", "Ni", "Ni", "Ni", "Ni", "Ni", "Ni", "Ni", "Ni", "Ni", "Ni", "Ni", "Ni", "Ni", "Ni", "Ni", "Ni", "Ni", "Ni", "Ni", "Ni", "Ni", "Ni", "Ni", "Ni", "Ni", "Ni", "Ni", "Ni", "Ni", "Ni", "Ni", "Ni", "Ni", "Ni", "Ni", "Ni", "Ni", "Ni", "Ni", "Ni", "Ni", "Ni", "Ni", "Ni", "Ni", "Ni", "Ni", "Ni", "Ni", "Ni", "Ni", "Ni", "Ni", "Ni", "Ni", "Ni", "Ni", "Ni", "Ni", "Ni", "Ni", "Ni", "Ni", "Ni", "Ni", "Ni", "Ni", "Ni", "Ni", "Ni", "Ni", "Ni"], "positions_angstrom": [[-8.055, 0.749, 5.5], [-17.789, 0.749, 5.5], [-3.188, 1.74, 5.5], [-12.922, 1.74, 5.5], [-5.55, 0.601, 5.908], [-15.284, 0.601, 5.908], [-0.683, 1.888, 5.908], [-10.418, 1.888, 5.908], [-7.527, 3.137, 6.324], [-17.261, 3.137, 6.324], [-2.659, 4.334, 6.324], [-12.394, 4.334, 6.324], [-0.09, 4.316, 6.177], [-9.824, 4.316, 6.177], [-4.957, 3.154, 6.176], [-14.692, 3.154, 6.176], [-1.02, 0.675, 8.049], [-10.755, 0.675, 8.049], [-5.888, 1.815, 8.049], [-15.622, 1.815, 8.049], [-3.328, 1.853, 8.169], [-13.062, 1.853, 8.169], [-8.194, 0.637, 8.169], [-17.929, 0.637, 8.169], [-0.454, 3.131, 8.676], [-10.189, 3.131, 8.676], [-5.322, 4.342, 8.676], [-15.056, 4.342, 8.676], [-2.758, 4.26, 8.822], [-12.492, 4.26, 8.822], [-7.625, 3.213, 8.822], [-17.359, 3.213, 8.822], [-8.539, 1.726, 10.472], [-18.275, 1.737, 10.441], [-3.671, 0.765, 10.442], [-13.419, 0.76, 10.455], [-5.987, 1.846, 10.627], [-15.737, 1.873, 10.648], [-1.127, 0.653, 10.61], [-10.869, 0.625, 10.656], [-3.074, 3.17, 11.162], [-12.844, 3.16, 11.152], [-7.95, 4.298, 11.157], [-17.697, 4.329, 11.168], [-5.384, 4.302, 11.21], [-15.155, 4.356, 11.26], [-0.524, 3.193, 11.19], [-10.274, 3.135, 11.259], [-1.425, 1.884, 12.972], [-11.192, 1.894, 13.194], [-6.262, 0.588, 13.066], [-16.085, 0.651, 13.273], [-8.614, 1.662, 13.066], [-18.386, 1.77, 12.969], [-3.709, 0.744, 12.988], [-13.499, 0.766, 13.004], [-5.633, 3.023, 13.353], [-15.59, 3.085, 13.372], [-0.905, 4.447, 13.34], [-10.6, 4.434, 13.39], [-3.144, 3.313, 13.785], [-13.064, 3.345, 13.694], [-8.002, 4.036, 13.7], [-17.964, 4.141, 13.75], [-14.695, 8.418, 15.479], [-14.786, 5.954, 15.228], [-16.775, 4.626, 15.453], [-17.004, 7.079, 15.222], [-19.128, 5.516, 15.299], [-21.393, 4.1, 15.505], [-19.269, 7.969, 15.264], [-21.424, 6.538, 15.176], [-23.632, 5.011, 15.292], [-25.805, 3.872, 15.437], [-23.708, 7.488, 15.464], [-25.79, 6.313, 15.256], [-27.937, 5.102, 15.488], [-30.001, 3.56, 15.498], [-27.875, 7.546, 15.415], [-29.978, 6.141, 15.303], [-12.618, 4.748, 15.361], [-12.621, 7.123, 15.434], [-13.379, 8.452, 17.423], [-13.466, 5.95, 17.362], [-15.552, 4.606, 17.424], [-15.616, 7.088, 17.33], [-17.762, 5.738, 17.358], [-19.922, 4.3, 17.367], [-17.77, 8.215, 17.305], [-19.962, 6.78, 17.292], [-22.134, 5.393, 17.344], [-24.292, 3.939, 17.39], [-22.13, 7.832, 17.382], [-24.323, 6.393, 17.382], [-26.447, 5.128, 17.404], [-28.575, 3.77, 17.425], [-26.429, 7.583, 17.378], [-28.611, 6.278, 17.405], [-30.737, 4.879, 17.374], [-30.751, 7.325, 17.422], [-12.02, 3.616, 19.342], [-12.02, 6.107, 19.342], [-14.183, 4.723, 19.342], [-14.183, 7.214, 19.342], [-16.346, 5.83, 19.342], [-18.51, 4.447, 19.342], [-16.346, 8.321, 19.342], [-18.51, 6.938, 19.342], [-20.673, 5.554, 19.342], [-22.836, 4.17, 19.342], [-20.673, 8.045, 19.342], [-22.836, 6.661, 19.342], [-24.999, 5.277, 19.342], [-27.162, 3.893, 19.342], [-24.999, 7.768, 19.342], [-27.162, 6.384, 19.342], [-29.326, 5.0, 19.342], [-29.326, 7.491, 19.342], [-14.904, 8.414, 21.343], [-14.904, 5.923, 21.343], [-17.067, 4.539, 21.343], [-17.067, 7.03, 21.343], [-19.231, 5.646, 21.343], [-21.394, 4.262, 21.343], [-19.231, 8.137, 21.343], [-21.394, 6.753, 21.343], [-23.557, 5.369, 21.343], [-25.72, 3.985, 21.343], [-23.557, 7.86, 21.343], [-25.72, 6.476, 21.343], [-27.883, 5.092, 21.343], [-30.046, 3.709, 21.343], [-27.883, 7.583, 21.343], [-30.046, 6.2, 21.343], [-12.741, 4.816, 21.343], [-12.741, 7.307, 21.343]]}, "structure_relaxed_by_DFT": {"cell_angstrom": [[0.0, 4.982, 0.0], [-19.469, 0.0, 0.0], [0.0, 0.0, 26.843]], "elements": ["Si", "Si", "Si", "Si", "Ti", "Ti", "Ti", "Ti", "Ti", "Ti", "Ti", "Ti", "Si", "Si", "Si", "Si", "Si", "Si", "Si", "Si", "Ti", "Ti", "Ti", "Ti", "Ti", "Ti", "Ti", "Ti", "Si", "Si", "Si", "Si", "Si", "Si", "Si", "Si", "Ti", "Ti", "Ti", "Ti", "Ti", "Ti", "Ti", "Ti", "Si", "Si", "Si", "Si", "Si", "Si", "Si", "Si", "Ti", "Ti", "Ti", "Ti", "Ti", "Ti", "Ti", "Ti", "Si", "Si", "Si", "Si", "Ni", "Ni", "Ni", "Ni", "Ni", "Ni", "Ni", "Ni", "Ni", "Ni", "Ni", "Ni", "Ni", "Ni", "Ni", "Ni", "Ni", "Ni", "Ni", "Ni", "Ni", "Ni", "Ni", "Ni", "Ni", "Ni", "Ni", "Ni", "Ni", "Ni", "Ni", "Ni", "Ni", "Ni", "Ni", "Ni", "Ni", "Ni", "Ni", "Ni", "Ni", "Ni", "Ni", "Ni", "Ni", "Ni", "Ni", "Ni", "Ni", "Ni", "Ni", "Ni", "Ni", "Ni", "Ni", "Ni", "Ni", "Ni", "Ni", "Ni", "Ni", "Ni", "Ni", "Ni", "Ni", "Ni", "Ni", "Ni", "Ni", "Ni", "Ni", "Ni"], "positions_angstrom": [[-8.055, 0.749, 5.5], [-17.789, 0.749, 5.5], [-3.188, 1.74, 5.5], [-12.922, 1.74, 5.5], [-5.55, 0.601, 5.908], [-15.284, 0.601, 5.908], [-0.683, 1.888, 5.908], [-10.418, 1.888, 5.908], [-7.527, 3.137, 6.324], [-17.261, 3.137, 6.324], [-2.659, 4.334, 6.324], [-12.394, 4.334, 6.324], [-0.09, 4.316, 6.177], [-9.824, 4.316, 6.177], [-4.957, 3.154, 6.176], [-14.692, 3.154, 6.176], [-1.02, 0.675, 8.049], [-10.755, 0.675, 8.049], [-5.888, 1.815, 8.049], [-15.622, 1.815, 8.049], [-3.328, 1.853, 8.169], [-13.062, 1.853, 8.169], [-8.194, 0.637, 8.169], [-17.929, 0.637, 8.169], [-0.454, 3.131, 8.676], [-10.189, 3.131, 8.676], [-5.322, 4.342, 8.676], [-15.056, 4.342, 8.676], [-2.758, 4.26, 8.822], [-12.492, 4.26, 8.822], [-7.625, 3.213, 8.822], [-17.359, 3.213, 8.822], [-8.575, 1.732, 10.461], [-18.3, 1.755, 10.44], [-3.699, 0.753, 10.443], [-13.45, 0.749, 10.45], [-6.02, 1.843, 10.64], [-15.763, 1.87, 10.656], [-1.154, 0.653, 10.612], [-10.9, 0.622, 10.675], [-3.119, 3.162, 11.137], [-12.89, 3.154, 11.135], [-7.992, 4.299, 11.141], [-17.739, 4.344, 11.14], [-5.416, 4.294, 11.205], [-15.192, 4.342, 11.245], [-0.555, 3.198, 11.182], [-10.312, 3.136, 11.248], [-1.5, 1.886, 12.924], [-11.279, 1.884, 13.167], [-6.348, 0.573, 13.039], [-16.15, 0.647, 13.218], [-8.702, 1.665, 13.034], [-18.456, 1.775, 12.98], [-3.789, 0.742, 12.995], [-13.58, 0.749, 12.987], [-5.702, 3.01, 13.327], [-15.642, 3.078, 13.344], [-0.965, 4.453, 13.315], [-10.665, 4.432, 13.35], [-3.202, 3.327, 13.729], [-13.122, 3.348, 13.659], [-8.08, 4.018, 13.665], [-18.018, 4.144, 13.695], [-14.708, 8.396, 15.465], [-14.824, 5.926, 15.229], [-16.819, 4.577, 15.428], [-17.028, 7.048, 15.251], [-19.165, 5.516, 15.322], [-21.432, 4.112, 15.478], [-19.272, 7.98, 15.291], [-21.438, 6.567, 15.164], [-23.633, 5.074, 15.323], [-25.808, 3.892, 15.428], [-23.712, 7.566, 15.475], [-25.765, 6.32, 15.261], [-27.934, 5.082, 15.492], [-29.996, 3.535, 15.474], [-27.862, 7.519, 15.406], [-29.991, 6.115, 15.293], [-12.63, 4.744, 15.366], [-12.638, 7.125, 15.419], [-13.386, 8.455, 17.429], [-13.461, 5.95, 17.369], [-15.554, 4.605, 17.41], [-15.609, 7.094, 17.344], [-17.757, 5.722, 17.366], [-19.946, 4.293, 17.371], [-17.777, 8.208, 17.325], [-19.953, 6.774, 17.306], [-22.121, 5.414, 17.356], [-24.3, 3.956, 17.403], [-22.118, 7.856, 17.399], [-24.306, 6.41, 17.39], [-26.446, 5.14, 17.42], [-28.58, 3.769, 17.427], [-26.421, 7.601, 17.382], [-28.603, 6.286, 17.407], [-30.726, 4.861, 17.373], [-30.755, 7.32, 17.426], [-12.011, 3.614, 19.356], [-12.011, 6.105, 19.356], [-14.175, 4.721, 19.356], [-14.175, 7.212, 19.356], [-16.338, 5.828, 19.356], [-18.501, 4.444, 19.356], [-16.338, 8.319, 19.356], [-18.501, 6.935, 19.356], [-20.664, 5.551, 19.356], [-22.827, 4.167, 19.356], [-20.664, 8.042, 19.356], [-22.827, 6.658, 19.356], [-24.99, 5.274, 19.356], [-27.154, 3.89, 19.356], [-24.99, 7.765, 19.356], [-27.154, 6.381, 19.356], [-29.317, 4.998, 19.356], [-29.317, 7.488, 19.356], [-14.896, 8.411, 21.357], [-14.896, 5.92, 21.357], [-17.059, 4.536, 21.357], [-17.059, 7.027, 21.357], [-19.222, 5.643, 21.357], [-21.385, 4.26, 21.357], [-19.222, 8.134, 21.357], [-21.385, 6.75, 21.357], [-23.548, 5.367, 21.357], [-25.712, 3.983, 21.357], [-23.548, 7.858, 21.357], [-25.712, 6.474, 21.357], [-27.875, 5.09, 21.357], [-30.038, 3.706, 21.357], [-27.875, 7.581, 21.357], [-30.038, 6.197, 21.357], [-12.732, 4.813, 21.357], [-12.732, 7.304, 21.357]]}, "notes_on_the_results": {"warnings": ["The ceramic itself would cleave for less than the work of adhesion, at 3.64 J/m².", "By PET-MAD's energies of known phases, these two would react, by 0.42 eV an atom. This is their contact before any new phase has grown."]}, "run_times": ["search of a film's placings with PET-MAD (136 atoms): 111 s on 16 vCPUs (AMD EPYC).", "r²SCAN+rVV10 relaxation of a slab (136 atoms): 578 s on 60 vCPUs (AMD EPYC).", "r²SCAN+rVV10 relaxation of a slab, 4 runs (64 to 72 atoms): 133 to 2,020 s each on 16 vCPUs (Intel Xeon)."]}